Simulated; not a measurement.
{"formula": "HoRh2", "space_group": "Fd-3m", "property": "relaxed structure and ground state", "method": {"name": "r²SCAN+D3", "program": "our DFT code", "in_general": "The crystal is relaxed with density functional theory in our DFT code, a plane-wave PAW code, using r²SCAN+D3, with spin. That is r²SCAN, a meta-GGA functional, with the D3(BJ) correction for dispersion forces. DFT starts from a learned potential's guess (PET-MAD or PET-OMat) where that lies near the starting structure, and from the starting structure too where the guess goes far. A few collinear magnetic orders are tried wherever a moment survives, and the relaxation keeps the starting symmetry unless such an order lowers it. All this is at 0 K, for perfectly ordered crystals, without zero-point energy, spin–orbit coupling or a Hubbard U. D3 adds an attraction between pairs of atoms, whose strength goes by their elements and their numbers of neighbours. It is used with Becke–Johnson damping and without its three-body term. D4 has one, but its pair terms differ too, since they depend on charges and have other fitted numbers. In the binding between layers, chains or molecules, that difference outweighed the triples in about half of 38 crystals that we compared. For some elements the pairs' strength can change abruptly with the number of neighbours, which put steps of up to 75 meV per atom in the energies of their measured crystals as we scaled the cells. Such steps turned up with Cr, Mn, Fe, Co, Ni, Ge, Mo, Tc, Ru, Pd, In, Sn, W, Re, Tl and Pb, though seldom with some of them.", "caveats": ["Holding 4f in the core leaves false steps in formation energy. Beyond La's own error against measurement, our sesquioxides in plain r²SCAN are bound too weakly by 0.4 eV for each Pr, 0.25 for Nd and 0.1 for Sm, and too strongly by up to 0.1 for Tb to Er and 0.2 for Tm.", "The steps are smaller in alloys. The energy above competing phases mostly cancels these steps. A frozen 4f shell overstates the lanthanides' contraction. In our r²SCAN tests against measured cells, insulators' volumes were typically 2% too large with Pr or Nd and 1 to 2% too small with Dy to Tm, against 0.5% too large with Y, La or Lu.", "Our PAW files hold the 4f electrons of Ho in the core, as those of a trivalent ion, so its 4f moments and levels are left out unless a method treats that shell by name."]}, "notes": ["Ho is calculated as trivalent, with its 4f electrons held in the core, so their moment and levels are left out. Its PAW file is pslibrary's, regenerated by Quantum ESPRESSO 7.5's atomic code with an added f projector that was set by agreement with VASP.", "Holding 4f in the core leaves false steps in formation energy. Beyond La's own error against measurement, our sesquioxides in plain r²SCAN are bound too weakly by 0.4 eV for each Pr, 0.25 for Nd and 0.1 for Sm, and too strongly by up to 0.1 for Tb to Er and 0.2 for Tm. Gd's and Lu's, with 4f in the valence, are 0.15 and 0.2 too weak on that scale. The steps are smaller in alloys. The energy above competing phases mostly cancels these steps. A frozen 4f shell overstates the lanthanides' contraction. In our r²SCAN tests against measured cells, insulators' volumes were typically 2% too large with Pr or Nd and 1 to 2% too small with Dy to Tm, against 0.5% too large with Y, La or Lu."], "values": {"volume_Å3_per_atom": 17.06, "density_g_per_cm3": 12.03, "formation_energy_eV_per_atom": -0.819, "band_gap_eV": 0.0, "magnetic_order_without_4f_moments": "none"}, "structure": {"origin_choice": 2, "cell": {"a": 7.425}, "sites": [["Ho", "8a", 0.125, 0.125, 0.125], ["Rh", "16d", 0.5, 0.5, 0.5]], "relaxed_in": "r²SCAN+D3", "starting_structure": "a measured one from the Crystallography Open Database", "before_relaxation": {"space_group": "Fd-3m", "origin_choice": 2, "cell": {"a": 7.425}, "sites": [["Ho", "8a", 0.125, 0.125, 0.125], ["Rh", "16d", 0.5, 0.5, 0.5]]}}, "measured": ["Measured at an unlisted temperature: a = 7.425 Å (Loebich and Raub, Journal of the Less-Common Metals 46, 1, 1976; COD 1522391). The relaxed volume is the same."], "notes_on_the_results": {"notes": ["Relaxed HoRh₂: space group Fd-3m, 6 atoms in the primitive cell, 17.06 Å³ per atom, 12.03 g/cm³", "Neighbours: Ho has 12 Rh at 3.08 Å and 4 Ho at 3.22 Å. Rh has 6 Rh at 2.63 Å and 6 Ho at 3.08 Å [icosahedron].", "Formation energy: −0.819 eV per atom, from hcp Ho (space group P6_3/mmc, with weak ferromagnetic 5d moments in r²SCAN+D3) and fcc Rh (space group Fm-3m).", "Magnetism: no moments. No lower state came from starting with parallel spins. Ho's 4f moment is left out, since its 4f electrons are held in the core.", "Band gap (r²SCAN+D3): none, so it is a metal. The density of states at the Fermi level, averaged over about 0.1 eV, is 0.47 per eV per atom."]}, "run_times": {"this_calculation": ["Our DFT code, r²SCAN+D3 single point, 5 runs (6 atoms): from 6 s (7×7×7 k-mesh, light settings) to 8 s (1,024 k-points) on 4 vCPUs (Intel Xeon), summing to 35 s.", "Our DFT code, r²SCAN+D3 relaxation (6 atoms, 7×7×7 k-mesh, 5 steps): 10 s on 4 vCPUs (Intel Xeon).", "Our DFT code, r²SCAN+D3 single point with band energies (6 atoms, 432 k-points, bands at 83 k-points): 12 s on 4 vCPUs (Intel Xeon).", "s-dftd3, D3 dispersion energies at several volumes (6 atoms): 1 s on 4 vCPUs (Intel Xeon).", "Together these used 3.9 vCPU-minutes."]}}